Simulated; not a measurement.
{"formula": "Ba2CoN2", "space_group": "I4/mmm", "property": "relaxed structure and formation energy", "method": {"name": "r²SCAN", "program": "dft", "known_error": "On compounds other than oxides and halides in our tests, it missed measured formation enthalpies by 0.06 eV per atom and volumes by 1.6% on average. Its competing phases and elements may have used any of our builds. Put on one zero, their energies agreed within 0.13 meV per atom in nine of ten, but about one magnetic run in fifty ended in another state."}, "notes": ["A learned potential took the relaxation's first steps, and DFT finished it. No distortion of lower symmetry was looked for, except any that an order of spins or orbitals brings, so the crystal may be unstable against one.", "The hull is built from a list of measured and predicted phases of these elements, in the same method. Most of those were relaxed by a learned potential and then loosely by DFT, which in a few left the potential's cell as it was.", "In our tests the cohesive energies of 22 transition metals missed by 0.4 eV per atom on average, and a compound carries its elements' errors in proportion.", "The formation energy is relative to bcc Ba, ferromagnetic fcc Co (lower in r²SCAN than its usual form) and N₂ molecules.", "Our list of phases has no other structure of this formula, so none was compared.", "The relaxed crystal is itself among the listed phases, one from the Materials Project.", "Its gap is called direct or indirect in the zone of the magnetic cell, which is twice as large as the crystal's primitive cell and folds its bands.", "r²SCAN can choose the wrong magnetic order, or give one to a crystal that really has none."], "caution": "Some of these results are doubtful; see the notes after them.", "values": {"formation_energy_eV_per_atom": -0.575, "energy_above_hull_meV_per_atom": 23, "cohesive_energy_eV_per_atom": 4.25, "band_gap_eV": 0.71, "gap_is_direct": false, "least_direct_gap_eV": 0.77, "density_g_per_cm3": 5.46, "volume_Å3_per_atom": 22.01, "magnetic_order": "antiferromagnetic", "kind_of_order_is_decided_in_this_method": true, "net_moment_μB_per_formula_unit": 0.0, "dimensions_of_bonding": 3, "is_polar": false, "nearest_neighbours_Å": {"Co–N": 1.77, "Ba–N": 2.8}, "neighbours": {"Ba": "5 N (1 at 2.80 and 4 at 2.91 Å) [BaN₅ square pyramid]", "Co": "2 N at 1.77 Å (180° apart)", "N": "1 Co at 1.77 Å and 5 Ba (1 at 2.80 and 4 at 2.91 Å)"}, "shortest_distances_of_other_pairs_Å": {"Ba–Co": 3.5, "Ba–Ba": 3.9}, "lowest_mixture_of_other_formulas": [{"formula": "Ba3CoN3", "space_group": "P6_3/m", "share_of_atoms": 0.7, "formation_energy_eV_per_atom": -0.617, "structure_is_from": "the Materials Project"}, {"formula": "BaCoN", "space_group": "Pnma", "share_of_atoms": 0.3, "formation_energy_eV_per_atom": -0.553, "structure_is_from": "the Materials Project"}], "energy_above_that_mixture_meV_per_atom": 23}, "structure": {"cell": {"a": 4.109, "c": 13.037}, "sites": [["Ba", "4e", 0, 0, 0.3503], ["Co", "2a", 0, 0, 0], ["N", "4e", 0, 0, 0.1355]], "relaxed_in": "r²SCAN", "before_relaxation": {"source": "a calculated one from the Materials Project", "space_group": "I4/mmm", "cell": {"a": 4.121, "c": 12.867}, "sites": [["Ba", "4e", 0, 0, 0.3579], ["Co", "2a", 0, 0, 0], ["N", "4e", 0, 0, 0.1332]]}}, "notes_on_the_results": {"notes": ["Through its 5 N, Ba shares edges with 8 Ba, and corners with 4 Ba (Ba–N–Ba 173°). That count leaves out Co.", "Without a U, the gap in r²SCAN of a compound with moments on an open d shell can be several times too narrow.", "The search for the ground state also went on from the structure and moments of another calculation of this crystal, which had ended lower than its usual starts, and whose times aren't counted here."]}, "run_times": {"relaxation_and_ground_state": ["The learned potential PET-OMat, first guess at the structure, which DFT may not use (5 atoms): 10 s on 4 vCPUs (AMD EPYC).", "r²SCAN single point, 9 runs: from 6 s (5 atoms, 400 k-points, light settings) to 17 s (5 atoms, 800 k-points, spin-polarised) on 4 vCPUs (AMD EPYC), summing to 96 s.", "r²SCAN single point, 4 runs (spin-polarised): from 13 s (10 atoms, 288 k-points, light settings) to 27 s (20 atoms, 144 k-points, light settings) on 16 vCPUs (AMD EPYC), summing to 87 s.", "r²SCAN relaxation, 2 runs (spin-polarised): 8 s (5 atoms, 400 k-points, 5 steps) and 21 s (20 atoms, 54 k-points, 4 steps) on 16 vCPUs (AMD EPYC).", "r²SCAN relaxation (5 atoms, 400 k-points, 6 steps): 15 s on 4 vCPUs (AMD EPYC).", "r²SCAN single point, 3 runs (10 atoms, spin-polarised): from 21 s (200 k-points) to 68 s (480 k-points) on 4 vCPUs (Intel Xeon), summing to 1.9 min.", "r²SCAN relaxation, 3 runs (10 atoms, spin-polarised): from 26 s (108 k-points, 4 steps) to 43 s (200 k-points, 2 steps) on 4 vCPUs (Intel Xeon), summing to 98 s.", "r²SCAN single point with band energies, 3 runs (10 atoms, 200 k-points, spin-polarised): from 21 s (bands at 11 k-points) to 65 s (bands at 178 k-points) on 4 vCPUs (Intel Xeon), summing to 1.8 min.", "Together these used 60 vCPU-minutes."]}}